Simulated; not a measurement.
{"formula": "Pd3Cu", "space_group": "Imm2", "property": "orbital make-up of the electronic states", "method": {"name": "r²SCAN, with Löwdin's projections of the states", "program": "our DFT code", "known_error": "In our tests on 61 crystals, our DFT code and VASP agreed within 0.05 eV on a centre and 1 point on a share nine times in ten, but another choice of orbitals often changes a share by 10 to 60% of itself, and typically moves a centre by 0.1 eV, or by 0.3 for an early metal's d and 0.7 for a metal's p."}, "notes": ["Our DFT code projects the states on free atoms' orbitals, made orthogonal by Löwdin's method, and our own script averages over energy, so counts and shares are approximate.", "A shell's centre is the mean energy of the middle 80% of its filled states, over all its element's atoms, and its marks are the means around their 10% and 90% points. Its count includes its share of the bonds, so a formally empty shell has one too.", "Energies are from the Fermi level, and states are counted down to −12 eV. A shell may have gaps between its marks, so its centre is a mean and needn't be a level. Weight in a distant band can pull a mark far out, and the centre too.", "Densities of states are of both spins, and are converged to about 5%, except beside narrow peaks and in dips. Those at the Fermi level are averaged over about 0.1 eV, so beside a steep edge they take in its tail.", "The rest of the states lies in shells that aren't named, such as most elements' outer s, or in no orbital, as between the atoms. Most metals' empty p shells aren't projected on, so their neighbours' counts and shares take in part of that weight."], "caution": "The crystal's structure or ground state is in some doubt; see the notes after the results.", "values": {"filled_shells": {"Pd 4d": {"electrons_per_atom": 9.3, "centre_eV": -2.6, "lower_mark_eV": -4.7, "upper_mark_eV": -0.5}, "Cu 3d": {"electrons_per_atom": 9.8, "centre_eV": -1.89, "lower_mark_eV": -3.5, "upper_mark_eV": -0.7}}, "states_at_the_fermi_level_per_eV_per_atom": 1.05, "mean_states_per_eV_per_atom_in_ranges_from_the_fermi_level": {"−1.5 to 0 eV": 1.94, "−0.3 to 0 eV": 1.47, "0 to 0.3 eV": 0.79, "0 to 1.5 eV": 0.37}, "shares_at_the_fermi_level_percent": {"Pd 4d": 86, "Cu 3d": 6, "the rest": 8}, "states_at_the_fermi_level_per_eV_per_atom_of_its_element": {"Pd 4d": 1.21, "Cu 3d": 0.23}}, "structure": {"cell": {"a": 2.73, "b": 8.89, "c": 4.687}, "sites": [["Pd", "2a", 0, 0, 0], ["Pd", "4d", 0, 0.2451, 0.3405], ["Cu", "2b", 0, 0.5, 0.0071]], "relaxed_in": "r²SCAN", "starting_structure": "a calculated one from the Alexandria database"}, "ground_state": {"method": "r²SCAN", "program": "our DFT code", "energy_above_hull_meV_per_atom": 33, "magnetic_order": "ferromagnetic", "kind_of_order_is_decided_in_this_method": false}, "notes_on_the_results": {"notes": ["Within 1.5 eV of the Fermi level the density of states, per eV and atom and averaged over about 0.1 eV, is highest (2.54) at −0.60 eV. Within 1.5 eV of the Fermi level it is lowest (0.26) at +0.80 eV.", "The remaining notes are on the crystal's structure and ground state.", "Another structure of this formula, one built by analogy with a form of Pd₃Au, in space group Pm-3m, lies 33 meV per atom below the crystal.", "The magnetic order is undecided, since the lowest states are too close to rank with confidence. DFT often gives a metal weak moments that the real one lacks, so this one's may not be real."]}, "run_times": {"this_property": ["Our DFT code, r²SCAN single point with density of states (4 atoms, 14×14×14 k-mesh, 25×25×25 k-mesh for the density of states, spin-polarised): 2.4 min on 16 vCPUs (Intel Xeon)."]}}